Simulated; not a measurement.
{"formula": "ZnS", "space_group": "P6_3mc", "property": "surface energy and band edges", "of": {"face": "(2 1 -3 0)", "termination": "ZnS (out of Zn3S3), with half a plane of Zn4S4 at 0.42 Å, Zn2S2 (out of Zn3S3) at 0.83 Å and Zn3S3 at 1.25 Å beneath it as cut"}, "method": {"name": "r²SCAN on a slab", "program": "dft", "known_error": "In our r²SCAN tests on ten faces, ionisation energies were 0.8 eV too low on average and up to 1.7 (MgO and ZnO), and seven faces' affinities 0.4 eV off on average and up to 1.2; the surface energy is untested."}, "notes": ["The band edges are the crystal's own, and leave out the face's states in the gap.", "The cut isn't flat, but goes round some atoms.", "The cut breaks 9.6 Zn–S (2.33 to 2.34 Å) bonds per nm², for the two new faces together.", "The slab is bare and stoichiometric. A learned potential (PET-OMat) chose its cut and starting positions, from which r²SCAN relaxed it, with its middle held. A reconstruction may have been missed.", "The remaining notes are on the crystal's structure and ground state.", "The gap in r²SCAN is typically 20 to 30% too narrow, by our tests."], "values": {"surface_energy_J_per_m2": 0.67, "ionisation_energy_eV": 6.34, "electron_affinity_eV": 3.62, "gap_at_face_eV": 1.68, "filled_surface_states_above_valence_top_eV": 0.72, "empty_surface_states_below_conduction_bottom_eV": 0.31, "tensile_surface_stress_averaged_over_directions_N_per_m": 0.1, "outer_atoms_move_out_from_slab_middle_A": {"Zn": -0.51, "S": 0.09}}, "measured": ["Measured on ZnS (phase not stated): electron affinity 3.9 eV (300 K).", "Measured on ZnS (cubic, F-43m): electron affinity 3.9 eV (298 K).", "Measured on ZnS (zincblende, F-43m): electron affinity 3.9 eV.", "Measured on ZnS (phase not stated): ionisation energy 7.5 eV.", "Measured on ZnS (phase not stated): ionisation energy 7.5 eV (photothreshold)."], "structure": {"cell": {"a": 3.811, "c": 31.137}, "sites": [["Zn", "2a", 0, 0, 0], ["Zn", "2a", 0, 0, 0.2002], ["Zn", "2b", "1/3", "2/3", 0.1001], ["Zn", "2b", "1/3", "2/3", 0.4001], ["Zn", "2b", "1/3", "2/3", 0.8001], ["S", "2a", 0, 0, 0.0749], ["S", "2a", 0, 0, 0.2751], ["S", "2b", "1/3", "2/3", 0.1752], ["S", "2b", "1/3", "2/3", 0.475], ["S", "2b", "1/3", "2/3", 0.8751]], "relaxed_in": "r²SCAN", "starting_structure": "a measured one from the Crystallography Open Database", "slab": {"atoms": 280, "thickness_A": 17.5, "surface_cell": {"a": 10.08, "b": 31.14, "gamma": 90.0}}}, "ground_state": {"method": "r²SCAN", "program": "dft", "energy_above_hull_meV_per_atom": 0, "magnetic_order": "none"}, "notes_on_the_results": {"notes": ["A calculation of the band edges in HSE06 failed.", "Another cut of this face gives 0.65 J/m²."]}, "run_times": {"this_property": ["The learned potential PET-OMat, first guess at the structure, which DFT may not use (20 atoms): 12 s on 4 vCPUs (AMD EPYC).", "The learned potential PET-OMat, screening and relaxations of candidate slabs, 6 runs: from 9 s (at most 128 atoms) to 3.4 min (at most 200 atoms, 6 faces) on 16 vCPUs (Intel Xeon), summing to 9.1 min.", "r²SCAN relaxation in a fixed cell, 8 runs (cell with vacuum): from 57 s (80 atoms, 5 k-points, 5 steps) to 6.8 min (280 atoms, 2 k-points, 6 steps) on 16 vCPUs (AMD EPYC), summing to 25 min.", "r²SCAN single point, 18 runs: from 12 s (20 atoms, 52 k-points) to 18 min (180 atoms, 18 k-points, cell with vacuum) on 16 vCPUs (AMD EPYC), summing to 66 min.", "r²SCAN single point, 3 runs (20 atoms): from 14 s (40 k-points) to 33 s (88 k-points) on 4 vCPUs (AMD EPYC), summing to 69 s.", "r²SCAN single point with band energies, 4 runs (cell with vacuum): from 4.6 min (120 atoms, 8 k-points, bands at 15 k-points) to 16 min (280 atoms, 2 k-points, bands at 9 k-points) on 16 vCPUs (AMD EPYC), summing to 43 min.", "r²SCAN single point with band energies (20 atoms, 36 k-points, bands at 1 k-point): 8 s on 4 vCPUs (AMD EPYC).", "HSE06 single point (20 atoms, 36 k-points): 25 s on 16 vCPUs (AMD EPYC).", "HSE06 single point, 2 runs (cell with vacuum): 31 min (80 atoms, 5 k-points) and 48 min (120 atoms, 2 k-points) on 32 vCPUs.", "HSE06 single point, out of memory, 2 runs (180 atoms, 2 k-points, cell with vacuum): 1.8 to 1.9 min each on 16 vCPUs (AMD EPYC).", "Together these used 82 vCPU-hours.", "These runs were for 6 cuts of its faces together."]}}